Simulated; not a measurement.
{"molecule": "Y(NH2)(NEtMe)2", "what": "The cross section and rate for the ionisation of amidobis(ethylmethylamido)yttrium by electrons, with its polarisability, in the gas", "formula": "C6H18N3Y", "ligands": {"NH2": "amido", "NEtMe": "ethylmethylamido"}, "about": "Each species is calculated as one molecule in vacuum, in its lowest form found. Molecules are chosen to fill series, and some have never been made.", "series": ["The ions of M(NH2)(NEtMe)2, in the gas", "The ions of Y(NEtMe)2X, in the gas", "The ions of Y(NH2)X2, in the gas"], "method": {"structure": "The lowest form found of the neutral, a singlet, from starts that the learned potential OrbMol-v2 proposed. It was relaxed in ωB97X-D3(BJ), in PySCF.", "cross_section": "The binary-encounter-Bethe (BEB) model of Kim and Rudd (Phys. Rev. A 50, 3954), a formula with no fitted constant, on the binding and kinetic energies of Hartree–Fock orbitals from PySCF 2.15.1. Those are in def2-TZVP. The level with the largest share (66%) of the orbital that ωB97X-D3(BJ)'s ion lacks is moved to ωB97M-V's vertical ionisation energy, as is any that lies above that, and the others keep Hartree–Fock's energies, which are often too deep. The rates depend strongly on those levels, so they're rougher than the peak. It's the total over all the ions that a collision gives, but leaves out excitation followed by autoionisation. Orbitals of like energies are listed together. Atoms beyond Ne have that basis uncontracted, and SBKJC core potentials, after Huo and Kim (Chem. Phys. Lett. 319, 576). Ionisation from those cores is left out.", "on_G₀W₀'s_levels": "The same sum, on ωB97X-D3(BJ)'s orbitals in that basis, with their binding energies from PySCF's G₀W₀ (density-fitted, by analytic continuation), and with no level moved. Each estimates a band of the photoelectron spectrum, without spin–orbit coupling, though beyond about 20 eV a real band often breaks up into satellites. Levels that DFT puts deeper than 40 eV only keep DFT's energies, and are marked so. A level's make-up is Löwdin's, in the free atoms' orbitals.", "dipole_and_polarisability": "ωB97M-V without its VV10 term, in PySCF, with all electrons in x2c-TZVPPall and diffuse functions. The polarisability is the electronic part alone, from the dipole in small static fields."}, "checks_against_measurements": ["On 1 measured peak cross section of a transition metal's compound, BEB on Hartree–Fock's levels is off by 0.30 Å² (2.0%), but that is too few to judge. BEB on G₀W₀'s levels is off by 9.7%.", "The rates, and the cross sections away from the peak, aren't checked.", "On 23 measured first photoelectron bands of transition metals' compounds (mostly closed shells), G₀W₀ is off by a mean of 0.25 eV (2.6%) and at most 0.7 eV, which passes the limit of 5% that was set beforehand. Their deeper levels aren't checked.", "On 16 measured polarisabilities (of hydrides, halides, three metallocenes and OsO4), ωB97M-V is off by a mean of 0.31 Å³ (3.6%), which passes the limit of 6% that was set beforehand, as do its trends. It had no case like this one, so this counts as unchecked."], "vertical_ionisation_energy_eV": {"ωB97M-V": 7.38, "PBE0-D3(BJ)": 6.93, "r²SCAN-D4": 6.65, "B2GP-PLYP-D3(BJ)": 7.38}, "Hartree–Fock_orbitals_[binding_eV,kinetic_eV,electrons]": [[8.5, 38.6, 2, "moved to the ionisation energy"], [8.7, 37.8, 2], [9.6, 36.4, 2], [11.2, 43.4, 2], [11.5, 42.4, 2], [12.9, 39.7, 4], [13.1, 37.6, 2], [13.2, 28.8, 4], [14.1, 31.1, 4], [15.1, 26.3, 4], [15.6, 31.6, 2], [16.1, 33.0, 2], [16.4, 29.7, 6], [16.9, 24.2, 4], [21.2, 37.3, 4], [23.7, 37.7, 4], [27.2, 36.7, 4], [28.4, 49.3, 2], [31.2, 45.1, 4], [34.8, 35.9, 6], [59.7, 24.3, 2], [305.6, 436.0, 12], [421.5, 601.9, 6]], "BEB_cross_section_Å²": {"8 eV": 0.145, "10 eV": 0.901, "12 eV": 2.05, "15 eV": 4.6, "20 eV": 10.5, "30 eV": 19.1, "50 eV": 26.4, "70 eV": 28.1, "100 eV": 27.4, "200 eV": 21.8, "500 eV": 12.8, "1000 eV": 7.76}, "its_peak": {"eV": 75, "Å²": 28.1}, "BEB_rate_coefficient_for_Maxwellian_electrons_m³_per_s": {"kT = 2 eV": {"value": 1.2e-15, "with_the_methods'_highest_and_lowest_ionisation_energies": [1.2e-15, 1.6e-15]}, "kT = 3 eV": {"value": 7.3e-15, "with_the_methods'_highest_and_lowest_ionisation_energies": [7.3e-15, 8.7e-15]}, "kT = 5 eV": {"value": 4.1e-14, "with_the_methods'_highest_and_lowest_ionisation_energies": [4.1e-14, 4.5e-14]}, "kT = 10 eV": {"value": 2e-13, "with_the_methods'_highest_and_lowest_ionisation_energies": [2e-13, 2.1e-13]}}, "on_G₀W₀'s_levels": {"G₀W₀_levels_[binding_eV,kinetic_eV,electrons,make-up]": [[7.6, 39.5, 2, "73% N 2p"], [7.8, 38.5, 2, "65% N 2p"], [8.7, 37.3, 2, "86% N 2p"], [10.1, 45.0, 2, "50% N 2p"], [10.3, 44.1, 2, "51% N 2p"], [11.5, 42.4, 2, "67% N 2p"], [12.1, 38.0, 4, "62% C 2p, 22% H 1s"], [12.5, 30.0, 4, "52% C 2p, 43% H 1s"], [13.2, 31.9, 4, "52% C 2p, 36% H 1s"], [14.2, 26.8, 4, "57% C 2p, 33% H 1s"], [14.4, 32.2, 2, "47% C 2p, 25% H 1s"], [14.9, 33.5, 2, "44% N 2p, 26% H 1s"], [15.0, 28.2, 2, "56% C 2p, 24% H 1s"], [15.3, 31.3, 4, "51% C 2p, 22% N 2p"], [15.6, 24.6, 4, "59% C 2p, 26% H 1s"], [18.9, 38.2, 4, "30% C 2p, 30% H 1s"], [21.0, 38.8, 4, "40% C 2s, 33% H 1s"], [23.7, 37.7, 4, "51% C 2s, 26% H 1s"], [24.5, 50.1, 2, "58% N 2s, 30% H 1s"], [26.5, 45.8, 4, "34% N 2s, 32% C 2s"], [31.2, 35.6, 6, "93% Y 4p"], [52.7, 24.4, 2, "97% Y 4s", "DFT's"], [279.6, 435.5, 12, "99% C 1s", "DFT's"], [390.5, 601.4, 6, "100% N 1s", "DFT's"]], "BEB_cross_section_Å²": {"8 eV": 0.133, "10 eV": 1.25, "12 eV": 2.82, "15 eV": 6.28, "20 eV": 13.3, "30 eV": 22.9, "50 eV": 30.7, "70 eV": 32.1, "100 eV": 31.1, "200 eV": 24.4, "500 eV": 14.2, "1000 eV": 8.58}, "its_peak": {"eV": 72, "Å²": 32.1}, "BEB_rate_coefficient_for_Maxwellian_electrons_m³_per_s": {"kT = 2 eV": 1.6e-15, "kT = 3 eV": 9.8e-15, "kT = 5 eV": 5.2e-14, "kT = 10 eV": 2.4e-13}, "agreement": "Its first level, at 7.57 eV, is 2% above ωB97M-V's vertical ionisation energy. Its peak is 14% above that on Hartree–Fock's levels, and its rate at kT = 3 eV is 33% above theirs."}, "in_ωB97M-V": {"dipole_moment_D": 0.34, "mean_polarisability_Å³": 21.9}, "atoms_in_ωB97X-D3(BJ)_Å": "Y 0.000 0.000 0.000; N -0.331 -1.643 1.376; H -1.191 -1.865 1.864; H 0.343 -2.344 1.661; C 2.950 -1.448 0.294; C 3.061 -0.534 -0.922; N 1.813 0.153 -1.175; C 1.897 1.001 -2.346; H 2.668 -0.880 1.199; H 3.904 -1.952 0.513; H 2.191 -2.232 0.130; H 3.887 0.192 -0.758; H 3.366 -1.141 -1.801; H 2.172 0.431 -3.258; H 0.925 1.484 -2.555; H 2.648 1.812 -2.237; C -3.200 0.194 0.774; C -2.860 1.520 0.103; N -1.463 1.574 -0.271; C -1.120 2.844 -0.879; H -4.268 0.132 1.036; H -2.980 -0.661 0.109; H -2.622 0.064 1.705; H -3.513 1.658 -0.786; H -3.118 2.350 0.795; H -1.673 3.032 -1.823; H -1.334 3.701 -0.207; H -0.043 2.889 -1.118", "run_times": ["ωB97X-D3(BJ) relaxations of a neutral species, with its vibrations, and its single points in four functionals and with spin–orbit coupling, and its ions at that structure, its Hartree–Fock orbitals and its dipole in small fields, in PySCF (28 atoms): 1,370 s on 16 vCPUs (AMD EPYC).", "ωB97X-D3(BJ) single points of a neutral and its cation, with the neutral's Hartree–Fock orbitals and G0W0 levels, in PySCF (28 atoms): 171 s on 16 vCPUs (AMD EPYC)."]}